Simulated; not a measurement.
{"formula": "CaZn10Al2", "space_group": "Fmmm", "property": "plasma frequency and Fermi velocity", "method": {"name": "r²SCAN", "program": "The DFT code and BoltzTraP2 26.3.1", "known_error": "In our tests on 28 metals, its plasma frequencies missed the measured ones by 13% in the median and were mostly too high, most of all in the magnets Fe and FeSn, at 1.7 and 2.6 times the measured."}, "notes": ["BoltzTraP2 interpolated the bands from 450 irreducible k-points. The sums over the Fermi surface are at 300 K, without spin–orbit coupling. The plasma frequency is Drude's, unscreened. All electrons are taken to have one mean free path λ, which isn't calculated. Correlations that make electrons heavier are left out."], "structure": {"cell": {"a": 5.3, "b": 12.409, "c": 12.443}, "sites": [["Ca", "4a", 0, 0, 0], ["Zn", "8e", 0.25, 0.25, 0], ["Zn", "16m", 0, 0.1124, 0.391], ["Zn", "16m", 0, 0.1779, 0.1768], ["Al", "8d", 0.25, 0, 0.25]], "relaxed_in": "r²SCAN", "starting_structure": "a calculated one from the Alexandria database"}, "values": {"plasma_frequency_eV": 5.44, "rms_fermi_velocity_1e5_m_per_s": 9.06, "resistivity_times_mean_free_path_1e-16_ohm_m2": 16.4, "lowest_plasma_frequency_eV": 4.87, "highest_plasma_frequency_eV": 6.33, "resistivity_times_mean_free_path_along_best_axis_1e-16_ohm_m2": 12.8, "resistivity_times_mean_free_path_along_worst_axis_1e-16_ohm_m2": 20.0}, "ground_state": {"method": "r²SCAN", "program": "dft", "energy_above_hull_meV_per_atom": 50, "magnetic_order": "none"}, "notes_on_the_results": {"notes": ["The plasma frequency is 6.33 eV along a, 5.01 along b and 4.87 along c, with a root mean square of 5.44. On their own k-mesh, these sums have 0.22 states per eV and atom at the Fermi level.", "The resistivity times λ is 12.8 × 10⁻¹⁶ Ω m² along a, 18.3 along b and 20.0 along c, with a harmonic mean of 16.4."]}, "run_times": {"this_property": ["r²SCAN single point with band energies, 5 runs (13 atoms, 256 k-points): from 9 s (bands at 71 k-points) to 25 s (bands at 200 k-points) on 16 vCPUs (AMD EPYC), summing to 86 s.", "BoltzTraP2, band interpolation and Boltzmann transport, 3 runs (13 atoms, 7 bands): from 13 s (71 irreducible k-points) to 17 s (450 irreducible k-points) on 4 vCPUs (AMD EPYC), summing to 43 s.", "Together these used 26 vCPU-minutes."]}}